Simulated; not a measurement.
{"formula": "MgCu4Sn", "space_group": "F-43m", "property": "phonon spectrum", "method": {"name": "harmonic phonons by finite displacements in r²SCAN", "program": "The DFT code for the forces and phonopy 4.13 for the interpolation, with our own scripts for the force constants and sums", "known_error": "In our tests on crystals that r²SCAN makes metals without moments, the entropy at 298 K was typically 2% from the measured one and at worst 13% too low (13 crystals), the highest optical frequency at Γ, without any longitudinal shift, typically 4% and at worst 14% (14), and the zone's boundary wasn't tested."}, "notes": ["The force constants are from frozen waves at 6 distinct wavevectors, on a superlattice that is at least 13 Å across.", "The electrons are smeared by 0.15 eV, which weakens any anomaly that comes from the Fermi surface.", "The sums over the modes are given whether or not the crystal survives to each temperature, and leave out anharmonicity, thermal expansion and the electrons' part.", "The k-points can move a metal's low modes far: in our tests a denser mesh raised one by half in one metal, and made a large imaginary one real in another.", "An instability that the Fermi surface causes between the calculated wavevectors could be missed, as could a weak one to a uniform strain.", "The Debye temperature is that of a Debye spectrum with the same mean frequency, and can lie far from the usual one, which rests on the sound waves.", "The dispersion's lines are in the reciprocal axes of the conventional cell, and run from Γ up to the wave that doubles the primitive cell. A point with * is interpolated, which is least sure for the lowest branches, and can make a real mode imaginary.", "The values leave out spin–orbit coupling."], "values": {"has_imaginary_modes": false, "highest_frequency_cm-1": 311, "optical_frequencies_at_gamma_cm-1": [78, 78, 78, 123, 123, 123, 167, 167, 212, 212, 212, 230, 230, 230, 311], "frequencies_at_zone_boundary_cm-1": {"L": [70, 70, 86, 91, 91, 106, 134, 134, 146, 146, 151, 206, 206, 221, 230, 230, 232, 289], "X": [73, 73, 91, 91, 114, 118, 132, 132, 135, 155, 158, 192, 192, 228, 228, 230, 259, 264]}, "dispersion_cm-1": {"(ζ, 0, 0)": {"ζ = 0": [0, 0, 0, 78, 78, 78, 123, 123, 123, 167, 167, 212, 212, 212, 230, 230, 230, 311], "ζ = 1/4*": [33, 33, 56, 81, 81, 81, 120, 120, 122, 165, 166, 210, 210, 217, 229, 229, 231, 307], "ζ = 1/2": [56, 56, 89, 90, 90, 101, 118, 118, 121, 157, 163, 203, 203, 226, 229, 229, 235, 297], "ζ = 3/4*": [69, 69, 92, 92, 105, 113, 126, 126, 141, 146, 161, 196, 196, 229, 229, 230, 244, 281], "ζ = 1": [73, 73, 91, 91, 114, 118, 132, 132, 135, 155, 158, 192, 192, 228, 228, 230, 259, 264]}, "(ζ, ζ, 0)": {"ζ = 0": [0, 0, 0, 78, 78, 78, 123, 123, 123, 167, 167, 212, 212, 212, 230, 230, 230, 311], "ζ = 1/4*": [39, 46, 74, 81, 84, 90, 118, 120, 120, 163, 163, 208, 214, 215, 228, 230, 232, 304], "ζ = 1/2": [68, 78, 86, 95, 96, 105, 115, 122, 143, 153, 155, 199, 210, 223, 226, 230, 238, 287], "ζ = 3/4*": [76, 85, 89, 95, 111, 113, 117, 122, 145, 145, 162, 196, 199, 226, 227, 229, 252, 270], "ζ = 1": [73, 73, 91, 91, 114, 118, 132, 132, 135, 155, 158, 192, 192, 228, 228, 230, 259, 264]}, "(ζ, ζ, ζ)": {"ζ = 0": [0, 0, 0, 78, 78, 78, 123, 123, 123, 167, 167, 212, 212, 212, 230, 230, 230, 311], "ζ = 1/8*": [26, 26, 52, 79, 81, 81, 121, 121, 121, 166, 166, 212, 212, 213, 229, 229, 231, 308], "ζ = 1/4*": [47, 47, 81, 89, 89, 92, 119, 119, 122, 161, 161, 211, 211, 214, 229, 229, 234, 301], "ζ = 3/8*": [63, 63, 84, 94, 94, 104, 124, 124, 140, 154, 154, 208, 208, 217, 229, 229, 234, 293], "ζ = 1/2": [70, 70, 86, 91, 91, 106, 134, 134, 146, 146, 151, 206, 206, 221, 230, 230, 232, 289]}}, "density_of_states": {"bin_width_cm-1": 20, "percent_of_modes": [0, 0, 2, 7, 18, 11, 8, 12, 3, 4, 8, 19, 3, 2, 3, 1]}, "mean_frequency_cm-1": 157, "mean_frequency_by_element_cm-1": {"Mg": 212, "Cu": 156, "Sn": 107}, "debye_temperature_of_the_mean_frequency_K": 301, "widest_gap_cm-1": 25, "branch_groups": [{"branches": 11, "range_cm-1": [0, 167], "kinetic_energy_percent": {"Cu": 71, "Sn": 25}}, {"branches": 7, "range_cm-1": [192, 311], "kinetic_energy_percent": {"Cu": 59, "Mg": 38}}], "zero_point_energy_meV_per_atom": 29.2, "vibrational_free_energy_meV_per_atom": {"50 K": 29, "100 K": 25, "200 K": 5, "298 K": -27, "600 K": -165, "1000 K": -409}, "vibrational_entropy_J_per_K_mol_atoms": {"50 K": 3.6, "100 K": 12.1, "200 K": 25.8, "298 K": 34.9, "600 K": 51.9, "1000 K": 64.5}, "isochoric_heat_capacity_J_per_K_mol_atoms": {"50 K": 7.9, "100 K": 16.5, "200 K": 22.2, "298 K": 23.6, "600 K": 24.6, "1000 K": 24.8}, "isochoric_specific_heat_at_298_K_J_per_g_K": 0.357, "mean_on_site_force_constant_N_per_m": {"Mg": 66, "Cu": 107, "Sn": 90}, "rms_displacement_along_one_axis_at_298_K_Å": {"Mg": 0.1, "Cu": 0.094, "Sn": 0.087}, "rms_displacement_along_one_axis_at_0_K_Å": {"Mg": 0.06, "Cu": 0.046, "Sn": 0.038}}, "structure": {"cell": {"a": 6.989}, "sites": [["Mg", "4a", 0, 0, 0], ["Cu", "16e", 0.6255, 0.6255, 0.6255], ["Sn", "4c", 0.25, 0.25, 0.25]], "relaxed_in": "r²SCAN", "starting_structure": "a calculated one from the Materials Project"}, "ground_state": {"method": "r²SCAN", "program": "dft", "energy_above_hull_meV_per_atom": 0, "magnetic_order": "none"}, "notes_on_the_results": {"notes": ["The zone's boundary is listed only where a wave doubles the cell. The softest mode there has 89% of its kinetic energy on Cu and 11% on Sn, and moves the atoms mostly across the wavevector. Cu moves furthest."]}, "run_times": {"this_property": ["r²SCAN single point (6 atoms, 1,024 k-points): 10 s on 4 vCPUs (AMD EPYC).", "r²SCAN single point, 24 runs: from 17 s (6 atoms, 1,024 k-points) to 97 s (24 atoms, 256 k-points) on 16 vCPUs (AMD EPYC), summing to 22 min.", "phonopy, phonon spectrum and thermal properties from given force constants (6 atoms): 2 s on 4 vCPUs (AMD EPYC).", "phonopy, phonon density of states from given force constants (6 atoms): 1 s on 4 vCPUs (AMD EPYC).", "phonopy, phonon dispersion from given force constants (6 atoms): 1 s on 4 vCPUs (AMD EPYC).", "Together these used 5.8 vCPU-hours."]}}